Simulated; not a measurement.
{"formula": "RbHgGa2I8", "space_group": "P-3", "property": "magnetic ground state among collinear orders", "method": {"name": "r²SCAN+rVV10", "program": "dft", "known_error": "On insulators without a U in our tests, it told rightly whether a magnet has a net moment or is an antiferromagnet in 124 of 135, missed measured ordered moments by 0.4 μB on average, and gave an order to 9 of 22 that really have none. Its competing phases and elements may have used any of our builds. Put on one zero, their energies agreed within 0.13 meV per atom in nine of ten, but about one magnetic run in fifty ended in another state."}, "notes": ["The moments are spins alone, and a site's is that within a sphere whose radius is about 0.4 of its atom's shortest bond.", "A label such as I2 counts that element's sites, in the structure's order.", "The values with spin–orbit coupling rest on a further run, with no atom moved and the spins started along c. All the others leave it out."], "caution": "Some of these results are doubtful; see the notes after them.", "values": {"magnetic_order": "antiferromagnetic", "kind_of_order_is_decided_in_this_method": false, "net_moment_μB_per_formula_unit": 0.0, "site_moments_μB": {"Hg": [0.33, -0.33], "I2": [0.04, -0.04]}, "with_spin_orbit": {"sizes_of_spin_moments_μB": {"Hg": 0.31}}, "without_it_on_the_same_k_points": {"sizes_of_spin_moments_μB": {"Hg": 0.32}}, "list_of_orders": [{"order": "the ground state's order (spins opposed in none of the Hg–Hg pairs at 7.33 Å and all at 10.71 Å)", "energy_meV_per_magnetic_atom": -9.7}, {"order": "spins opposed in 2/3 of the Hg–Hg pairs at 7.33 Å and all at 10.71 Å", "energy_meV_per_magnetic_atom": -7.0}, {"order": "spins opposed in 2/3 of the Hg–Hg pairs at 7.33 Å and none at 10.71 Å", "energy_meV_per_magnetic_atom": -1.5}, {"order": "parallel spins", "energy_meV_per_magnetic_atom": 0}]}, "structure": {"cell": {"a": 7.326, "c": 10.699}, "sites": [["Rb", "1a", 0, 0, 0], ["Hg", "1b", 0, 0, 0.5], ["Ga", "2d", "1/3", "2/3", 0.2378], ["I", "2d", "1/3", "2/3", -0.0007], ["I", "6g", -0.0062, 0.342, 0.3139]], "relaxed_in": "r²SCAN+rVV10", "starting_structure": "a calculated one from the Alexandria database"}, "ground_state": {"method": "r²SCAN+rVV10", "program": "dft", "energy_above_hull_meV_per_atom": 72}, "notes_on_the_results": {"notes": ["Its opposed spins lie so far apart that its lead over parallel ones probably comes from another filling of the orbitals, and not from their coupling, so the kind of order isn't decided.", "By their coarse meshes of k-points, the list's energies can be several meV off.", "Spins are parallel out to 7.33 Å, and opposed in all of the Hg–Hg pairs at 10.70 Å and in none at 12.69 Å. The spins form alternating (001) layers, 10.7 Å apart. With its spins parallel, the net moment is 0.95 μB per formula unit, which counts the spin outside the spheres too.", "This is the lowest state found from five collinear starts. The list's distances and energies, per Hg, are from rougher runs with fewer k-points, on the structure relaxed from parallel spins. With the two compared states relaxed and with the full k-points, this state lies 12.6 meV per Hg below parallel spins. The list leaves out the state without moments, which lies at +44.", "The ground state's band edges weren't searched for again with spin–orbit coupling, so its gap with that may be too wide.", "In r²SCAN+rVV10, a gap as narrow as this crystal's is often half the real one, or less."]}}